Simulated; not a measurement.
{"fragment": "N2", "formula": "N2", "covered_by": "cod*, 2 in the cell, or 1.3 a nm²", "abbreviations": {"cod": "1,5-cyclooctadiene, C8H12"}, "face": "Ru(0001)", "about": "Part of a network of reactions for the thermal atomic layer deposition of Ru on itself. The slab was cut from the crystal at rev-vdW-DF2's lattice (a = 2.711, c = 4.276 Å), and is 6.4 Å thick, with its lowest 50% of atoms held. In rev-vdW-DF2's tests of this slab with Cl, CO and an adatom, a finer k-mesh than the energies' moved an energy of adsorption by up to 0.01 eV (0.5%), a wider cell (where the site was the same) by 0.01 eV (0.6%), and more held layers by 0.07 eV (3.3%), where the percentages are of those energies' mean size.", "method": "Plane-wave PAW DFT in our DFT code. rev-vdW-DF2 made the structures and vibrations, from starts that learned potentials proposed, and r²SCAN+rVV10, optB88-vdW and RPBE are single points on those structures. optB88-vdW is close kin to rev-vdW-DF2, so their agreement shows little. RPBE has no dispersion, so it binds large fragments too weakly, to the slab and to each other. A star marks what is adsorbed. Energies are electronic, with no zero-point energy unless they say so. PET-MAD ran with D3 dispersion. The slab is Ru100, with its lowest 50 atoms held, in a cell of 1.59 nm² by 25 Å, with a dipole correction. Its k-mesh is 2×2 shifted for structures and 3×3 shifted for energies, which are extrapolated from a Gaussian smearing of 0.2 eV. Each energy had a search for lower electronic states. rev-vdW-DF2's also tested for a magnet, and the other methods have spin only where it found one. In a bond or a structure the slab's atoms are marked (s) and the layer's (l), and z is from the slab's highest atom under the layer alone. Atoms count as bonded within 1.22 times the sum of their covalent radii plus 0.1 Å, and hollows of different stacking aren't told apart. Wavenumbers are with the slab held still, so by the reduced mass the stretch of a bond to one of its atoms is too low, by up to about half where that atom is much the lighter. The layer is held still too, so the stretch of a heavy atom's bond to one of its light atoms can be several times too low. The layer's copies are spectators, and whatever the equation names is added to them. Every structure has that same count, which stay whole on the slab but are arranged anew, and its energy is taken against the layer alone, as its own search arranged it, which needn't be the lowest way. What is added can squeeze the spectators into the rest of a small cell, which can cost more than on a wide face at this coverage. Only a metal atom that is added, bare or in a complex, may bond to spectators, and not if one of its ligands is their like. Any other bond to one counts as another species, and so as another step. Whether such a layer would form, or last at a process's temperature, isn't tested here.", "the_layer_alone_in_rev-vdW-DF2": {"copies_by_their_bonds": {"C to 2 Ru (×4); H to 1 Ru (×4)": 1, "C to 1 Ru (×4); H to 1 Ru (×2)": 1}}, "known_errors": ["Against 9 binding energies of H, O and small molecules on Ru, Rh and Ir, derived from measurements, the mean absolute error was 0.33 eV (29% of the mean size) in rev-vdW-DF2, 0.49 (43%) in r²SCAN+rVV10, 0.33 (29%) in optB88-vdW and 0.29 (25%) in RPBE. In rev-vdW-DF2, all of them were too strong. RPBE's error is mostly that of NH₃ and two alkanes, which it binds too weakly or not at all. In rev-vdW-DF2, 7 differences between them of over 0.2 eV (0.61 on average) were 25% off, and 100% had the right sign. So rev-vdW-DF2 missed our pass mark (0.2 eV and 25%, with differences under 50% off and 85% right in sign). Trends between faces are barely tested. No measured case had a halogen, a precursor or a large ligand, or was on Mo or a compound.", "That check is of clean faces. Among spectators only two values were checked, water's binding among O on Ru and CO's barrier to burning among O on Rh (with 0.44 of a layer, against the measured 0.5), and the mean absolute error was 0.18 eV (20% of the mean size) in rev-vdW-DF2, 0.33 (37%) in r²SCAN+rVV10, 0.18 (21%) in optB88-vdW and 0.27 (30%) in RPBE. These are too few for a pass.", "A lower arrangement may exist. A fragment that is no step's reactant has seldom had such a start.", "Of 161 random states and tops on covered faces, a search twice as long from another seed found one lower by over 0.1 eV for 29 (18%), by 1.12 eV at most, and only a higher one for 25. It found one for 1 of the 2 that had none.", "In 14 random cases with no spin in the narrower cells, VASP's r²SCAN+rVV10 gave the saddles' heights over their two ends within 0.008 eV of this program's on average (1.0% of their mean size), and 0.04 eV at worst."], "search": "The learned potential PET-MAD relaxed 73 starts, and then 32 changes to the lowest. Another learned potential relaxed the lowest again. DFT relaxed 4 of the proposed structures.", "reaction": "N2(g) → N2*", "its_energy_eV": {"covered": {"rev-vdW-DF2": -0.77, "r²SCAN+rVV10": -0.86, "optB88-vdW": -0.77, "RPBE": -0.32, "range": "0.54 eV, 79% of their mean size (0.09 eV without RPBE)", "signs": "agree"}, "clean": {"rev-vdW-DF2": -0.74, "r²SCAN+rVV10": -0.84, "optB88-vdW": -0.73, "RPBE": -0.31}}, "rise_from_the_clean_face_eV": {"rev-vdW-DF2": -0.03, "r²SCAN+rVV10": -0.02, "optB88-vdW": -0.04, "RPBE": -0.01, "range": "0.03 eV, of values near zero (0.02 eV without RPBE)", "signs": "too near zero to tell"}, "in_rev-vdW-DF2": {"bonded": "N to 1 Ru", "bonded_on_the_clean_face": "N to 1 Ru", "bonds_to_the_slab_Å": {"N1–Ru(s)": [1.95]}, "own_bonds_Å": {"N1–N2": 1.12}, "bader_charge_e": -0.31, "bader_charges_e": {"N1": -0.29, "N2": -0.02}, "work_function_eV": {"the_layer_alone": 3.68, "with_it": 3.78}, "wavenumbers_cm-1": "63 65 352 360 361 2088", "to_the_nearest_spectators_Å": ["N1–H(l) 4.25", "N2–H(l) 4.35"], "structure_Å": "N1 0.00 0.00 1.59; N2 0.00 0.02 2.72; Ru(s) -0.01 -0.01 -0.36; H(l) 0.09 4.24 1.39; H(l) -4.05 1.48 2.15"}, "notes": ["Some of the clean face's values are from a cell of another width."], "run_times": ["a search for a fragment's layers with the learned potential PET-MAD (260 atoms): 7,534 s on 16 vCPUs (AMD EPYC).", "anneals by molecular dynamics, and relaxations with a learned potential, and not DFT (140 atoms): 61 s on one shared H100.", "relaxations with a learned potential, and not DFT, 2 runs (140 to 142 atoms): 1 to 2 s each on one shared H100.", "rev-vdW-DF2 relaxation of a slab in our DFT code, 9 runs (140 to 142 atoms): 179 to 499 s each on 16 vCPUs (AMD EPYC, Intel Xeon).", "rev-vdW-DF2 single point on a slab in our DFT code, with a search for lower electronic states, 3 runs (140 to 142 atoms): 154 to 1,228 s each on 16 vCPUs (AMD EPYC, Intel Xeon).", "a search for a fragment's poses with the learned potential PET-MAD (102 atoms): 145 s on 16 vCPUs (Intel Xeon).", "a search for a fragment's poses among spectators with the learned potential PET-MAD (142 atoms): 468 s on 16 vCPUs (AMD EPYC).", "r²SCAN+rVV10 single point on a slab in our DFT code, with a search for lower electronic states, 2 runs (140 to 142 atoms): 412 to 619 s each on 16 vCPUs (AMD EPYC).", "optB88-vdW single point on a slab in our DFT code, with a search for lower electronic states, 2 runs (140 to 142 atoms): 140 to 165 s each on 16 vCPUs (AMD EPYC).", "RPBE single point on a slab in our DFT code, with a search for lower electronic states, 2 runs (140 to 142 atoms): 106 to 124 s each on 16 vCPUs (AMD EPYC, Intel Xeon).", "rev-vdW-DF2 force constants of an adsorbate by finite differences in our DFT code (142 atoms): 681 s on 16 vCPUs (Intel Xeon)."]}